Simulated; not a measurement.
{"formula": "Sr2Ru2Ge2N", "space_group": "C2/m", "property": "orbital make-up of the electronic states", "method": {"name": "r²SCAN, with Löwdin's projections of the states", "program": "our DFT code", "known_error": "In our tests on 61 crystals, our DFT code and VASP agreed within 0.05 eV on a centre and 1 point on a share nine times in ten, but another choice of orbitals often changes a share by 10 to 60% of itself, and typically moves a centre by 0.1 eV, or by 0.3 for an early metal's d and 0.7 for a metal's p."}, "notes": ["Our DFT code projects the states on free atoms' orbitals, made orthogonal by Löwdin's method, and our own script averages over energy, so counts and shares are approximate.", "A shell's centre is the mean energy of the middle 80% of its filled states, over all its element's atoms, and its marks are the means around their 10% and 90% points. Its count includes its share of the bonds, so a formally empty shell has one too.", "What a shell has below the lowest energy that is counted, as in the 2s bands of N, O and F, is left out, so its count can be short.", "Energies are from the Fermi level, and states are counted down to −12 eV, or −17 for Ge 4s. A shell may have gaps between its marks, so its centre is a mean and needn't be a level. Weight in a distant band can pull a mark far out, and the centre too.", "Densities of states are of both spins, and are converged to about 5%, except beside narrow peaks and in dips. Those at the Fermi level are averaged over about 0.1 eV, so beside a steep edge they take in its tail.", "The rest of the states lies in shells that aren't named, such as most elements' outer s, or in no orbital, as between the atoms. Most metals' empty p shells aren't projected on, so their neighbours' counts and shares take in part of that weight.", "The empty d shell of Sr is projected on for the shares, and not for the counts.", "The d shell of Sr is wide enough to take in part of the neighbours' states, so its weight at the Fermi level can be too high."], "structure": {"cell": {"a": 11.524, "b": 4.092, "c": 7.339, "beta": 125.4}, "sites": [["Sr", "4i", 0.4423, 0, 0.6986], ["Ru", "4i", 0.1832, 0, 0.0708], ["Ge", "4i", 0.1835, 0, 0.736], ["N", "2a", 0, 0, 0]], "relaxed_in": "r²SCAN", "starting_structure": "a calculated one from the Alexandria database"}, "values": {"filled_shells": {"Ru 4d": {"electrons_per_atom": 7.2, "centre_eV": -2.93, "lower_mark_eV": -6.1, "upper_mark_eV": -0.9}, "Ge 4s": {"electrons_per_atom": 1.6, "centre_eV": -8.86, "lower_mark_eV": -9.7, "upper_mark_eV": -4.5}, "Ge 4p": {"electrons_per_atom": 3.2, "centre_eV": -2.89, "lower_mark_eV": -4.3, "upper_mark_eV": -0.9}, "N 2p": {"electrons_per_atom": 4.1, "centre_eV": -5.41, "lower_mark_eV": -6.6, "upper_mark_eV": -2.3}}, "states_at_the_fermi_level_per_eV_per_atom": 0.4, "mean_states_per_eV_per_atom_in_ranges_from_the_fermi_level": {"−1.5 to 0 eV": 0.47, "−0.3 to 0 eV": 0.33, "0 to 0.3 eV": 0.6, "0 to 1.5 eV": 0.53}, "shares_at_the_fermi_level_percent": {"Ru 4d": 45, "Sr 4d": 20, "Ge 4p": 19, "N 2p": 9, "Ge 4s": 1, "the rest": 6}, "states_at_the_fermi_level_per_eV_per_atom_of_its_element": {"Sr 4d": 0.28, "Ru 4d": 0.63, "Ge 4s": 0.02, "Ge 4p": 0.26, "N 2p": 0.24}}, "ground_state": {"method": "r²SCAN", "program": "our DFT code", "energy_above_hull_meV_per_atom": 0, "magnetic_order": "none"}, "notes_on_the_results": {"notes": ["Within 1.5 eV of the Fermi level the density of states, per eV and atom and averaged over about 0.1 eV, is highest (0.73) at −1.05 eV. Within 1.5 eV of the Fermi level it is lowest (0.33) at −0.15 eV."]}, "run_times": {"this_property": ["Our DFT code, r²SCAN single point with density of states, 2 runs (7 atoms, 10×10×10 k-mesh, 18×18×18 k-mesh for the density of states): 73 to 79 s each on 16 vCPUs (AMD EPYC).", "Of these, the runs added for the analysis of the shells (methods run: r²SCAN) used 21 vCPU-minutes.", "Of these, the runs added for the analysis of the Fermi level (methods run: r²SCAN) used 19 vCPU-minutes.", "A calculation may also rest on runs that weren't added for it."]}}